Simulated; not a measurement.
{"formula": "Cd2SnO4", "space_group": "Pbam", "property": "relaxed structure and ground state", "method": {"name": "vdW-DF3-opt2", "program": "VASP 6.6.1", "in_general": "The crystal is relaxed with density functional theory in VASP, a plane-wave PAW code, using vdW-DF3-opt2, a nonlocal van der Waals functional, with spin. DFT starts from a learned potential's guess (PET-MAD or PET-OMat) where that lies near the starting structure, and from the starting structure too where the guess goes far. A few collinear magnetic orders are tried wherever a moment survives, and the relaxation keeps the starting symmetry unless such an order lowers it. All this is at 0 K, for perfectly ordered crystals, without zero-point energy, spin–orbit coupling or a Hubbard U. VASP gives the energies, forces and stresses, and our own optimiser moves the atoms and the cell, with the stress corrected for the finite cutoff."}, "structure": {"cell": {"a": 5.605, "b": 9.971, "c": 3.214}, "sites": [["Cd", "4g", 0.0603, 0.3237, 0], ["Sn", "2b", 0, 0, 0.5], ["O", "4g", 0.2365, 0.0394, 0], ["O", "4h", 0.1348, 0.8069, 0.5]], "relaxed_in": "vdW-DF3-opt2", "starting_structure": "a measured one from the Crystallography Open Database", "before_relaxation": {"space_group": "Pbam", "cell": {"a": 5.546, "b": 9.888, "c": 3.193}, "sites": [["Cd", "4g", 0.058, 0.32, 0], ["Sn", "2b", 0, 0, 0.5], ["O", "4g", 0.21, 0.05, 0], ["O", "4h", 0.13, 0.81, 0.5]]}}, "values": {"volume_Å3_per_atom": 12.83, "density_g_per_cm3": 7.54, "formation_energy_eV_per_atom": -1.489, "band_gap_eV": 0.47, "least_direct_gap_eV": 0.49, "magnetic_order": "none"}, "measured": ["Measured at an unlisted temperature: a = 5.546 Å, b = 9.888 Å and c = 3.193 Å (Trömel, Zeitschrift für anorganische und allgemeine Chemie 371, 237, 1969; COD 1522049). The relaxed volume is 2.6% larger. In the measured cell, the relaxed fractional coordinates put every atom within 0.19 Å of its measured place."], "notes_on_the_results": {"notes": ["Relaxed Cd₂SnO₄: space group Pbam, 14 atoms in the primitive cell, 12.83 Å³ per atom, 7.54 g/cm³", "Neighbours: Cd has 6 O at 2.27 to 2.43 Å [CdO₆ trigonal prism]. Sn has 6 O (2 at 2.07 and 4 at 2.12 Å) [SnO₆ octahedron, angles 81 to 99°]. O1 has 2 Sn at 2.12 Å and 2 Cd at 2.27 and 2.43 Å. O2 has 1 Sn at 2.07 Å and 4 Cd (2 at 2.34 and 2 at 2.35 Å). The shortest Cd–Cd distance is 3.16 Å, Sn–Sn 3.21 Å and Cd–Sn 3.43 Å.", "DFT ends in this structure both from the starting structure and from a learned potential's guess.", "Formation energy: −1.489 eV per atom, from hcp Cd (space group P6_3/mmc), white Sn (space group I4_1/amd; vdW-DF3-opt2 puts this form 13 meV per atom lower than grey Sn) and O₂ molecules.", "Magnetism: no moments survive from a start with parallel spins.", "Band gap (vdW-DF3-opt2): 0.47 eV, indirect, from the zone-boundary point k = (0, 0, 0.5) to Γ. The least direct gap is 0.49 eV, at Γ. Here k is in the reciprocal axes of the conventional cell."]}, "run_times": {"this_calculation": ["VASP, vdW-DF3-opt2 single point, 5 runs (14 atoms): from 57 s (24 k-points, spin-polarised, light settings) to 2.4 min (128 k-points) on 16 vCPUs, summing to 8.1 min.", "The learned potential PET-OMat, finite-difference Hessian to precondition DFT's relaxation, 2 runs (14 atoms): 9 to 10 s each on 4 vCPUs (AMD EPYC).", "VASP, vdW-DF3-opt2 relaxation, 2 runs (14 atoms): 2.9 min (60 k-points, 3 steps) and 4.9 min (24 k-points, 7 steps) on 16 vCPUs.", "VASP, vdW-DF3-opt2 single point with band energies (14 atoms, 112 k-points, bands at 176 k-points): 5.4 min on 16 vCPUs (Intel Xeon).", "Together these used 5.7 vCPU-hours."]}}